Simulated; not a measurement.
{"formula": "MgWO4", "space_group": "P2/c", "property": "the elastic constants, and the bulk, shear and Young's moduli", "method": {"name": "small strains, starting from the crystal as relaxed in revPBE", "program": "our DFT code", "run_in": "revPBE", "as_run": ["Our DFT code strained the relaxed crystal, in revPBE."], "in_general": "The cell is strained slightly along each independent direction, its atoms are relaxed, and the elastic constants are read from the stresses, in the ground state's own method and magnetic order. The moduli are Hill's means for a dense polycrystal at 0 K. They say how a perfect crystal gives at first, and nothing of when it yields or breaks. Our DFT code, VASP or ABINIT gives the forces and stresses, and our own scripts fit the constants to them. Outside our DFT code they also relax the atoms, and they correct VASP's stress for its cutoff."}, "notes": ["Our DFT code strained the relaxed crystal, in revPBE."], "caution": "Some of these results are doubtful; see the notes after them.", "values": {"bulk_modulus_in_GPa": 121, "shear_modulus_in_GPa": 47, "Young's_modulus_in_GPa": 125}, "structure": {"cell": {"a": 4.778, "b": 5.812, "c": 5, "beta": 90.78}, "sites": [["Mg", "2e", 0, 0.1748, 0.25], ["W", "2f", 0.5, 0.6808, 0.25], ["O", "4g", 0.2445, 0.1268, 0.6013], ["O", "4g", 0.2865, 0.3923, 0.0613]], "relaxed_in": "revPBE", "starting_structure": "a measured one from the Crystallography Open Database"}, "notes_on_the_results": {"notes": ["Elastic constants in GPa (atoms relaxed under strains of about 1%, x along a and y in the plane of a and b): C₁₁ = 198, C₁₂ = 73.7, C₁₃ = 83.2, C₂₂ = 178, C₂₃ = 79.2, C₃₃ = 255, C₄₄ = 55.7, C₅₅ = 74.7, C₆₆ = 23.4, C₁₅ = 11.1, C₂₅ = 0.5, C₃₅ = 17.1, C₄₆ = −20.4.", "A polycrystal, by Hill's mean: bulk modulus 121 GPa, shear modulus 47.2 GPa, Young's modulus 125 GPa, Poisson's ratio 0.33. The crystal is so anisotropic that the mean is only a rough guide, since Reuss's and Voigt's bounds put the shear modulus between 37.3 and 57.0 GPa."]}, "run_times": {"this_calculation": ["Our DFT code, revPBE relaxation in a fixed cell for the elastic constants, 9 runs (12 atoms, 150 k-points): from 5 s (2 steps) to 38 s (8 steps) on 16 vCPUs, summing to 2.2 min."]}}